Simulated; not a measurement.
{"title": "Ga(CH₃)₃(g) → Ga(CH₃)₂* + CH₃*, at two top atoms that face each other across a trough (bare In and bare P) on InP(110)", "sort": "dissociative adsorption", "process": "epitaxy on InP from the vapour, or its doping, pretreatment or contamination", "equation": "Ga(CH₃)₃(g) → Ga(CH₃)₂* + CH₃*", "surface": "InP(110): unreconstructed, and the face of cleavage rather than the usual one of growth. It is clean. The site is two top atoms that face each other across a trough (In and P), which are bare. In the equation, * marks a group on the surface.", "molecules": ["trimethylgallium"], "series": [{"series": "dissociative adsorption, as the site changes (reaction: Ga(CH₃)₃(g) → Ga(CH₃)₂* + CH₃*; crystal: InP; face: (110); cover of the other sites: none)", "what_changes": "the site", "here": "at two top atoms that face each other across a trough (bare In and bare P)"}, {"series": "dissociative adsorption, as the reaction changes (crystal: InP; face: (110); cover of the other sites: none; at two top atoms that face each other across a trough (bare In and bare P))", "what_changes": "the reaction", "here": "Ga(CH₃)₃(g) → Ga(CH₃)₂* + CH₃*"}, {"series": "dissociative adsorption, as the crystal changes (reaction: Ga(CH₃)₃(g) → Ga(CH₃)₂* + CH₃*; face: (110); cover of the other sites: none; site: two top atoms that face each other across a trough)", "what_changes": "the crystal", "here": "InP, at two top atoms that face each other across a trough (bare In and bare P)"}], "method": {"slab": "The slab has 5 atomic layers, and was built at the bulk's r²SCAN+rVV10 lattice constants. Its lowest layer is held, as is the underside's ending of H. The top's reconstruction and cover were chosen, and weren't tested against others. For this record DFT relaxed all but the 24 held atoms of the slab's 72 (In₃₀P₃₀H₁₂), in a periodic cell of 12.49 by 11.77 Å at 90° (1.47 nm²) that is 27.5 Å high. Any DFT that went into making the slab beforehand, as for its lattice constants, was done in our DFT code, another plane-wave PAW code.", "dft": "Plane-wave PAW DFT in VASP 6.6.1, with a cutoff of 500 eV, a 2×2 mesh of k-points shifted from Γ by 0.5 and 0.5 of a step, Gaussian smearing of 0.02 eV and a dipole correction. Each gas is one molecule in a box, at the same cutoff. The PAW datasets are VASP's C_GW_new, Ga_d, H_GW, In_d and P_h, whose projectors are applied in real space on slabs. Structures were converged on r²SCAN+rVV10's own forces, to 0.03 eV/Å unless a doubt says otherwise, by our optimiser, in which a learned potential only chooses the next point. Each energy is then a single point from a fresh start, with its total moment held at a whole number. Where a closed shell on a slab had orbitals that polarise easily, or a narrow gap, a start with opposed moments was tried too, and a triplet if that won, if the gap was narrow or, in r²SCAN+rVV10, if one atom had filled and empty levels close together. A molecule with a small gap was tried at other total moments. Other methods began from r²SCAN+rVV10's moments, and on a slab kept an open shell's total. The lowest state is given, and that search can miss a lower one. The values in HSE06-D3(BJ), rev-vdW-DF2 and RPBE are such single points on r²SCAN+rVV10's structures, and not those methods' own minima or saddles. RPBE has no dispersion term, so can put a state that dispersion binds, as it does a large adsorbed molecule, far too high. Short launches in RPBE start each run, seed its spins, and print the charges of r²SCAN+rVV10's orbitals, which they then hold still. Their energies and forces, of which VASP can warn, aren't used.", "search": "Paths were searched with the potential PET-MAD (PET-MAD-S 1.6, learned from r²SCAN without spin), with D3(BJ) added. From 2 choices of reacting atoms it relaxed 100 poses with the bonds half made, tried to climb from 16 of them to saddles, and drove the bonds from 10 other starts, and found 11 paths, repeats included. The choices were of these sorts: Ga(CH₃)₂ goes to the In atom and CH₃ to the P atom; Ga(CH₃)₂ goes to the P atom and CH₃ to the In atom. 2 of the lowest paths were then tried in DFT. The record gives one that runs downhill from the gas if there is one, and otherwise the lowest, preferring those without side reactions. Each saddle has a negative curvature in DFT, and was followed down on both sides. A lower path, or another reaction altogether, may exist. Any barrier between the gas and the path's start wasn't searched for in DFT.", "zero_point_terms": "They are harmonic, from the vibrations of 15 atoms at and around the reacting bonds, with all the others held. Each is for r²SCAN+rVV10's own states, and needn't suit a method whose value is between others. None is given for a value whose free molecule isn't wholly among those atoms. DFT's are from central differences of 0.03 Å, which soften the turning of an X–H, so that a free H₂'s or HF's reads up to about 200i cm⁻¹. "}, "known_errors": ["This sort of step missed our check against measurements. Against 3 measured activation energies of hydrides' and HCl's sticking on Si(001) and Ge(001), with zero-point terms added and the lowest of our mechanisms for each, r²SCAN+rVV10 was off by 0.33 eV on average (98% of their mean size), and too low in each. On the same structures the error was 0.26 eV (77%) in HSE06-D3(BJ), 0.21 eV (62%) in rev-vdW-DF2, 0.19 eV (57%) in RPBE. An apparent activation energy of sticking is only a rough measure of the saddle's energy from the gas. These checks, and any counts of repeated searches, are from calculations in our DFT code, another code. On our DFT code's structures for 81 cases, VASP's barriers and energies differed from that code's by a mean 0.016 eV in r²SCAN+rVV10 (1.4% of their mean size), by 0.009 eV or less in HSE06-D3(BJ) and RPBE (under 1%), and by 0.031 eV in rev-vdW-DF2 (3%). In the 38 quickest of 64 cases that were repeated whole, r²SCAN+rVV10's values differed by a median 0.013 eV (1%). But three of those searches ended with another path or site, and had values up to fourfold, or 1.5 eV, apart.", "In 94 random steps of this kind, a second search with two to four times the tries found a path more than 0.1 eV lower, or one with no barrier, in 6, where barriers averaged 1.0 eV. Six slower ones hadn't ended, and neither search can find a mechanism that wasn't among its routes.", "In our DFT code, a finer k-mesh moved barriers and reaction energies by under 0.01 eV on average (under 1%), and by 0.17 eV at most.", "Energies are electronic ones, extrapolated to no smearing, with no zero-point, thermal or entropy terms and no spin–orbit coupling. They hold for this slab and coverage, and the slab's size wasn't varied for this case."], "reacting_bonds": {"site_and_mechanism": "Ga(CH₃)₂ goes to the P atom and CH₃ to the In atom", "bonds_to_form": ["Ga73–P10", "C74–In8"], "bonds_to_break": ["Ga73–C74"]}, "outcome": "One saddle was found on the path.", "values": [{"quantity": "barrier", "definition": "The energy of the saddle less that of the path's start.", "eV": {"r²SCAN+rVV10": 0.08, "HSE06-D3(BJ)": 0.07, "rev-vdW-DF2": 0.07, "RPBE": 0.05}, "agreement": "The slab's 3 methods with dispersion span 0.01 eV.", "zero_point_term_to_add_eV": {"r²SCAN+rVV10": -0.02}}, {"quantity": "saddle's energy from the gas", "definition": "The energy of the saddle less that of the reactants apart. It's negative where the saddle lies below the gas's level.", "eV": {"r²SCAN+rVV10": -1.16, "HSE06-D3(BJ)": -1.25, "rev-vdW-DF2": -0.95, "RPBE": 0.09}, "agreement": "The slab's 3 methods with dispersion agree on the sign, and span 0.30 eV, or 26% of r²SCAN+rVV10's value. RPBE, without dispersion, has the opposite sign to r²SCAN+rVV10."}, {"quantity": "reverse barrier", "definition": "The energy of the saddle less that of the path's end.", "eV": {"r²SCAN+rVV10": 0.02, "HSE06-D3(BJ)": 0.03, "rev-vdW-DF2": 0.02, "RPBE": 0.04}, "agreement": "The slab's 3 methods with dispersion span 0.01 eV.", "zero_point_term_to_add_eV": {"r²SCAN+rVV10": -0.02}}, {"quantity": "largest rise", "definition": "Each method's own largest rise from one state to a later one, between the reactants and the products, among the states that it calculated. In r²SCAN+rVV10 it's from the path's start to the saddle.", "eV": {"r²SCAN+rVV10": 0.08, "HSE06-D3(BJ)": 0.07, "rev-vdW-DF2": 0.07, "RPBE": 0.09}, "agreement": "The slab's 3 methods with dispersion span 0.01 eV.", "zero_point_term_to_add_eV": {"r²SCAN+rVV10": -0.02}}, {"quantity": "adsorption energy", "definition": "The energy of the path's start less that of the reactants apart. It's negative where the gas binds, before it reacts. Only places near the reacting sites were searched.", "eV": {"r²SCAN+rVV10": -1.23, "HSE06-D3(BJ)": -1.32, "rev-vdW-DF2": -1.02, "RPBE": 0.04}, "agreement": "The slab's 3 methods with dispersion agree on the sign, and span 0.30 eV, or 24% of r²SCAN+rVV10's value. RPBE, without dispersion, has the opposite sign to r²SCAN+rVV10."}, {"quantity": "reaction energy", "definition": "The energy of the path's end less that of the reactants apart. It's negative where the step releases energy. The product is the minimum in which this path ends, and may not be the lowest.", "eV": {"r²SCAN+rVV10": -1.17, "HSE06-D3(BJ)": -1.28, "rev-vdW-DF2": -0.96, "RPBE": 0.05}, "agreement": "The slab's 3 methods with dispersion agree on the sign, and span 0.32 eV, or 27% of r²SCAN+rVV10's value. RPBE, without dispersion, has the opposite sign to r²SCAN+rVV10."}], "rate_constants": {"about": "log₁₀ of rates in s⁻¹ over one saddle at one site, by harmonic transition-state theory. Each takes its method's energies, and r²SCAN+rVV10's quantum vibrations of the atoms that the zero-point terms cover, with those under 50 cm⁻¹ raised to that. The spread is that of the methods with dispersion. It isn't the whole error, since tunnelling, other paths, anharmonic motion and the other atoms' entropy are left out. None is given where a barrier is too low for the theory, or from a molecule that the method binds by under 3kT. They haven't been checked against measurements, and aren't rates of growth or etching.", "tables": [{"of": "From the path's start over the saddle. The molecule can desorb instead, so this doesn't rank gases by how readily they react.", "rates": [{"celsius": 400, "log10_per_second": {"r²SCAN+rVV10": 11.9, "HSE06-D3(BJ)": 12.0, "rev-vdW-DF2": 11.9, "RPBE": null}, "spread_in_decades": 0.1}, {"celsius": 550, "log10_per_second": {"r²SCAN+rVV10": 12.0, "HSE06-D3(BJ)": 12.0, "rev-vdW-DF2": 12.0, "RPBE": null}, "spread_in_decades": 0.0}, {"celsius": 700, "log10_per_second": {"r²SCAN+rVV10": 12.1, "HSE06-D3(BJ)": 12.1, "rev-vdW-DF2": 12.1, "RPBE": null}, "spread_in_decades": 0.0}]}]}, "notes": ["HSE06-D3(BJ)'s exact exchange is on VASP's coarser grid (PRECFOCK = Fast). "], "states": {"about": "All of these are r²SCAN+rVV10's, unless a key names another method. An atom's number is its place in the cell, and a bonded neighbour is any atom within about 1.3 times the sum of the covalent radii, which at a saddle can be a mere contact. Energies count from the surface before the step, with any arriving gas far away. An imaginary wavenumber is from DFT's curvature along a direction that the optimiser's model gave, so its size is roughly a lower limit. Stiff vibrations are the harmonic ones above 1300 cm⁻¹, of the atoms around the reacting bonds alone. A slab's gap and edges are those of the whole thin slab at its k-points, surface states and underside included, so they aren't the material's own. Those points omit Γ, so they can overstate even the slab's gap, and serve only to compare states. Where a molecule has no bound empty level, its LUMO is a state of its box. The dipole is the whole cell's, and is positive where its positive end is on top. Bader's charges are from VASP's smooth valence density, in basins that critic2 found, and in tests lay up to 0.23 e from those of our DFT code (about 6% of Si's, and 10% of H's). ", "in_order": [{"state": "the surface before the step", "is": "a minimum", "bonded_neighbours_Å": {"In8": "P5 2.51, P4 2.51, P20 2.52", "P10": "In1 2.51, In2 2.51, In22 2.57"}, "bader_charges_e": {"In8": 0.84, "P10": -0.79}, "gap_eV": {"r²SCAN+rVV10": 1.96, "HSE06-D3(BJ)": 2.37}, "band_edges_from_the_vacuum_eV": {"r²SCAN+rVV10": {"highest_filled": -5.61, "lowest_empty": -3.66}, "HSE06-D3(BJ)": {"highest_filled": -5.83, "lowest_empty": -3.46}}, "dipole_e_Å": -0.01}, {"state": "the arriving gas", "is": "a molecule of GaC₃H₉", "lengths_Å": {"Ga73–C74": 1.96}, "stiff_vibrations_per_cm": [1442, 1445, 3014, 3087, 3117], "bonded_neighbours_Å": {"Ga73": "C82 1.96, C78 1.96, C74 1.96", "C74": "H77 1.09, H76 1.09, H75 1.10, Ga73 1.96"}, "bader_charges_e": {"Ga73": 1.26, "C74": -0.36}, "homo_lumo_gap_eV": {"r²SCAN+rVV10": 5.42, "HSE06-D3(BJ)": 6.16}}, {"state": "the path's start", "is": "a minimum", "energy_eV": -1.23, "lengths_Å": {"Ga73–P10": 2.52, "C74–In8": 2.76, "Ga73–C74": 2.04}, "stiff_vibrations_per_cm": [1381, 1439, 2983, 3102, 3139], "bonded_neighbours_Å": {"In8": "H77 2.22, P5 2.52, P4 2.53, P20 2.56", "P10": "Ga73 2.52, In2 2.52, In1 2.52, In22 2.59", "Ga73": "C78 1.97, C82 2.01, C74 2.04, P10 2.52", "C74": "H75 1.09, H76 1.09, H77 1.10, Ga73 2.04"}, "bader_charges_e": {"In8": 0.93, "P10": -0.91, "Ga73": 1.22, "C74": -0.44, "sum over the atoms from the gas": -0.09}, "gap_eV": {"r²SCAN+rVV10": 2.0, "HSE06-D3(BJ)": 2.43}, "dipole_e_Å": 0.02, "other_bonds_since_the_reactants": "In8–H77 formed"}, {"state": "the saddle", "is": "a saddle", "energy_eV": -1.16, "lengths_Å": {"Ga73–P10": 2.45, "C74–In8": 2.36, "Ga73–C74": 2.24}, "angles_deg": {"C74–Ga73–P10": 99, "Ga73–C74–In8": 149}, "imaginary_wavenumber_per_cm": 200, "stiff_vibrations_per_cm": [1330, 1377, 3032, 3207, 3227], "bonded_neighbours_Å": {"In8": "C74 2.36, P5 2.54, P4 2.56, P20 2.59", "P10": "Ga73 2.45, In2 2.53, In1 2.53, In22 2.61", "Ga73": "C78 1.96, C82 1.98, C74 2.24, P10 2.45", "C74": "H76 1.08, H75 1.09, H77 1.09, Ga73 2.24, In8 2.36"}, "bader_charges_e": {"In8": 0.97, "P10": -0.94, "Ga73": 1.2, "C74": -0.5, "sum over the atoms from the gas": -0.01}, "gap_eV": {"r²SCAN+rVV10": 1.96, "HSE06-D3(BJ)": 2.39}, "dipole_e_Å": 0.17}, {"state": "the path's end", "is": "a minimum", "energy_eV": -1.17, "lengths_Å": {"Ga73–P10": 2.41, "C74–In8": 2.26, "Ga73–C74": 2.44}, "stiff_vibrations_per_cm": [1371, 1426, 2997, 3135, 3182], "bonded_neighbours_Å": {"In8": "C74 2.26, P5 2.55, P4 2.57, P20 2.61", "P10": "Ga73 2.41, In2 2.54, In1 2.54, In22 2.62", "Ga73": "C78 1.96, C82 1.97, C74 2.44, P10 2.41", "C74": "H76 1.09, H75 1.09, H77 1.10, In8 2.26, Ga73 2.44"}, "bader_charges_e": {"In8": 0.98, "P10": -0.95, "Ga73": 1.19, "C74": -0.39, "sum over the atoms from the gas": 0.0}, "gap_eV": {"r²SCAN+rVV10": 1.93, "HSE06-D3(BJ)": 2.36}, "dipole_e_Å": 0.24}]}, "structures": {"about": "Positions in Å of the reacting groups and the atoms that hold them, with the vacuum along +z. The slab is periodic in its plane, so two bonded atoms may be printed a cell apart. The minima and saddles are r²SCAN+rVV10's.", "the path's start": "In1 -0.10 11.34 15.31; In2 4.24 11.33 15.33; P4 2.09 4.13 15.98; P5 6.26 4.15 16.02; In8 4.18 5.48 15.51; P10 2.06 10.16 15.84; P20 4.17 7.24 13.65; In22 2.09 8.71 13.69; Ga73 2.03 8.70 17.88; C74 3.53 7.42 17.35; H75 4.49 7.89 17.18; H76 3.57 6.59 18.07; H77 3.02 7.13 16.43; C78 2.28 9.94 19.39; H79 3.23 10.47 19.30; H80 1.47 10.67 19.43; H81 2.29 9.39 20.33; C82 0.36 7.59 17.65; H83 0.64 6.55 17.88; H84 -0.49 7.87 18.27; H85 0.05 7.69 16.60", "the saddle": "In1 -0.11 11.35 15.30; In2 4.28 11.37 15.31; P4 2.10 4.08 15.98; P5 6.25 4.15 16.02; In8 4.17 5.56 15.68; P10 2.09 10.20 15.79; P20 4.18 7.21 13.68; In22 2.12 8.69 13.66; Ga73 2.13 8.86 17.83; C74 3.57 7.27 17.19; H75 4.40 7.96 17.03; H76 3.49 6.72 18.12; H77 2.74 7.24 16.50; C78 2.97 9.92 19.25; H79 3.97 10.24 18.94; H80 2.37 10.80 19.48; H81 3.07 9.33 20.17; C82 0.43 7.84 17.91; H83 0.62 6.84 18.34; H84 -0.35 8.33 18.50; H85 0.03 7.72 16.89", "the path's end": "In1 -0.14 11.38 15.28; In2 4.29 11.39 15.30; P4 2.10 4.08 15.99; P5 6.24 4.13 16.02; In8 4.17 5.59 15.75; P10 2.08 10.23 15.75; P20 4.17 7.19 13.70; In22 2.11 8.67 13.65; Ga73 2.06 8.99 17.81; C74 3.64 7.23 17.21; H75 4.39 8.01 17.15; H76 3.46 6.82 18.20; H77 2.73 7.40 16.62; C78 3.05 9.93 19.21; H79 4.05 10.20 18.86; H80 2.52 10.84 19.50; H81 3.16 9.30 20.10; C82 0.42 7.90 17.95; H83 0.66 6.93 18.40; H84 -0.35 8.38 18.56; H85 -0.01 7.74 16.96"}, "run_times": ["relaxations with the learned potential PET-MAD and D3(BJ) (72 atoms): 23 s on 8 vCPUs (AMD EPYC).", "search for the step's paths with the learned potential PET-MAD and D3(BJ) (85 atoms): 1,608 s on 16 vCPUs (AMD EPYC).", "r²SCAN+rVV10 relaxation in VASP, with the learned potential PET-MAD choosing the steps, 6 runs (72 to 85 atoms): 981 to 2,860 s each on 32 vCPUs (AMD EPYC).", "r²SCAN+rVV10 single point in VASP, after a rough start in RPBE, 9 runs (72 to 85 atoms): 601 to 1,825 s each on 32 vCPUs (AMD EPYC, Intel Xeon).", "r²SCAN+rVV10 relaxation of a molecule in VASP, with the learned potential PET-MAD choosing the steps (13 atoms): 2,818 s on 8 vCPUs (AMD EPYC).", "r²SCAN+rVV10 single point of a molecule in VASP, after a rough start in RPBE (13 atoms): 246 s on 8 vCPUs (AMD EPYC).", "r²SCAN+rVV10 search for saddles and their ends in VASP, with the learned potential PET-MAD choosing the steps (85 atoms): 50,515 s on 32 vCPUs (AMD EPYC).", "rev-vdW-DF2 single point of a molecule in VASP, after a rough start in RPBE (13 atoms): 126 s on 8 vCPUs (AMD EPYC).", "RPBE single point of a molecule in VASP, after a rough start in RPBE (13 atoms): 67 s on 8 vCPUs (AMD EPYC).", "HSE06-D3(BJ) single point of a molecule in VASP, after a rough start in RPBE (13 atoms): 92 s on 8 vCPUs (AMD EPYC).", "rev-vdW-DF2 single point in VASP, after a rough start in RPBE, 4 runs (72 to 85 atoms): 374 to 633 s each on 32 vCPUs (AMD EPYC, Intel Xeon).", "RPBE single point in VASP, after a rough start in RPBE, 4 runs (72 to 85 atoms): 290 to 749 s each on 32 vCPUs (AMD EPYC, Intel Xeon).", "HSE06-D3(BJ) single point in VASP, after a rough start in RPBE, 4 runs (72 to 85 atoms): 1,872 to 9,786 s each on 32 vCPUs (AMD EPYC, Intel Xeon).", "r²SCAN+rVV10 force constants by finite differences in VASP, 4 runs (72 to 85 atoms): 9,290 to 30,291 s each on 32 vCPUs (AMD EPYC, Intel Xeon).", "r²SCAN+rVV10 force constants by finite differences in VASP (13 atoms): 2,438 s on 8 vCPUs (Intel Xeon).", "search for the lowest product with the learned potential PET-MAD and D3(BJ) (85 atoms): 247 s on 16 vCPUs (Intel Xeon)."]}